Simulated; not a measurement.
{"formula": "Ba3As14", "space_group": "P2_1/c", "property": "Bader charges", "method": {"name": "r²SCAN+rVV10, with Bader's analysis of the density", "program": "our DFT code", "known_error": "In our tests on over 100 crystals, our DFT code's and VASP's mean charges of an element differed by 0.01 e in the median, and by about 0.3 e at most, in perchlorates, where our DFT code's match a calculation with all the electrons."}, "notes": ["Sites are numbered by element in the order of the structure's list, and are given only where an element's atoms differ by 0.05 e or more.", "A Bader charge is not an oxidation state: in a salt it's usually smaller, and in an alloy it also counts how the atoms share the space.", "Our own script averages the atoms' charges, and gives any maximum of the density on a bond between two like atoms of a non-metal or metalloid to those atoms.", "The remaining notes are on the crystal's structure and ground state.", "The gap in r²SCAN+rVV10 is typically 20 to 30% too narrow, by our tests."], "values": {"mean_charges_e": {"Ba": 1.41, "As": -0.3}, "charges_of_unlike_sites_e": {"As1": -0.12, "As2": -0.54, "As3": -0.18, "As4": -0.23, "As5": -0.12, "As6": -0.42, "As7": -0.51}, "mean_basin_volumes_Å3": {"Ba": 28.5, "As": 27.7}}, "structure": {"cell": {"a": 6.866, "b": 13.671, "c": 12.18, "beta": 124.09}, "sites": [["Ba", "2a", 0, 0, 0], ["Ba", "4e", 0.1816, 0.1565, 0.3742], ["As", "4e", 0.0409, 0.1437, 0.639], ["As", "4e", 0.2587, 0.2213, 0.1322], ["As", "4e", 0.2932, 0.5031, 0.1855], ["As", "4e", 0.3155, 0.079, 0.8724], ["As", "4e", 0.3438, 0.7183, 0.7202], ["As", "4e", 0.3539, 0.686, 0.5265], ["As", "4e", 0.3899, 0.5595, 0.8238]], "relaxed_in": "r²SCAN+rVV10", "starting_structure": "a measured one from the Crystallography Open Database"}, "ground_state": {"method": "r²SCAN+rVV10", "program": "our DFT code", "energy_above_hull_meV_per_atom": 0, "magnetic_order": "none"}, "run_times": {"this_property": ["Our DFT code, r²SCAN+rVV10 single point with Bader charges (34 atoms, 54 k-points): 53 s on 16 vCPUs (AMD EPYC)."]}}